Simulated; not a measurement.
{"formula": "C10H8CdN2O4S", "space_group": "P-42_1m", "property": "band gap under pressure", "method": {"name": "r²SCAN+rVV10, from cells of slightly less and more volume with the shape and atoms relaxed, at 0 K", "program": "dft", "known_error": "In our tests of r²SCAN on nine mostly stiff crystals without moments, the gap's dE/d ln V was on average 1.0 eV from the measured one and its dE/dP 7 meV per GPa, though a soft crystal's error per GPa can be many times that."}, "notes": ["The remaining notes are on the crystal's structure and ground state.", "The gap in r²SCAN+rVV10 is typically 20 to 30% too narrow, by our tests."], "caution": "Some of these results are doubtful; see the notes after them.", "structure": {"cell": {"a": 6.857, "c": 11.794}, "sites": [["N", "2c", 0, 0.5, 0.155], ["N", "2c", 0, 0.5, 0.7564], ["H", "4e", 0.2127, 0.7127, 0.164], ["H", "4e", 0.2115, 0.7115, 0.7493], ["H", "4e", 0.2228, 0.7228, 0.3711], ["H", "4e", 0.2224, 0.7224, 0.5397], ["Cd", "2c", 0, 0.5, 0.9592], ["C", "2c", 0, 0.5, 0.3929], ["C", "2c", 0, 0.5, 0.5185], ["C", "4e", 0.1186, 0.6186, 0.2132], ["C", "4e", 0.1183, 0.6183, 0.6985], ["C", "4e", 0.1227, 0.6227, 0.3305], ["C", "4e", 0.1228, 0.6228, 0.5809], ["O", "8f", 0.0166, 0.8268, 0.9256], ["S", "2a", 0, 0, 0]], "relaxed_in": "r²SCAN+rVV10", "starting_structure": "a measured one from the Crystallography Open Database"}, "values": {"gap_slope_with_pressure_meV_per_GPa": null, "gap_slope_with_log_volume_eV": null, "least_direct_gap_slope_with_log_volume_eV": null, "hydrostatic_bulk_modulus_GPa": 37.3}, "ground_state": {"method": "r²SCAN+rVV10", "program": "dft", "energy_above_hull_meV_per_atom": 237, "band_gap_eV": 2.22, "magnetic_order": "none"}, "notes_on_the_results": {"notes": ["With 2% less and more volume (steps of 0.02 in ln V), and the shape and atoms relaxed, the pressure changes by +0.78 and −0.71 GPa, which is a bulk modulus of 37.3 GPa. Each 1% of volume changes a by 0.46% and c by 0.08%.", "The r²SCAN+rVV10 gap changes by −10 meV when squeezed and by +1 meV when stretched. Those make no single slope. The squeezed side alone gives a dE/d ln V of 0.52 eV and the stretched side 0.07, and neither counts as a result.", "The least direct gap changes by −10 meV when squeezed and by +1 meV when stretched. Those make no single slope. The squeezed side alone gives a dE/d ln V of 0.52 eV and the stretched side 0.07, and neither counts as a result.", "Its elastic constants didn't settle whether the structure is mechanically stable, and these results are for it with its symmetry kept."]}, "run_times": {"this_property": ["r²SCAN+rVV10 relaxation in a fixed cell, 5 runs (52 atoms, 64 k-points): from 27 s (2 steps) to 73 s (6 steps) on 16 vCPUs (Intel Xeon), summing to 4.2 min.", "r²SCAN+rVV10 single point with band energies, 3 runs (52 atoms, 16 k-points, bands at 21 k-points): 20 to 25 s each on 16 vCPUs (Intel Xeon), summing to 69 s.", "Together these used 85 vCPU-minutes."]}}